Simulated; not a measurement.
{"formula": "Zr6FeIn2", "space_group": "P-62m", "property": "magnetic moments under pressure", "method": {"name": "r²SCAN, from cells of slightly less and more volume with the shape and atoms relaxed, at 0 K", "program": "dft", "known_error": "In our tests of r²SCAN on three strongly magnetic metals, the net moment's fall with pressure was within 12% of the measured one in two of them, but three times too small in YFe₂, and in 29 crystals whose d ln m/d ln V was 1 or more, another meta-GGA found no magnetic order in half, and typically differed by a factor of two in the rest."}, "notes": ["The remaining notes are on the crystal's structure and ground state.", "r²SCAN puts the magnetic metals Cr, Fe and Co too low in energy beside many of their compounds, so one that has been made can seem unstable, most of all where that element is among its competing phases.", "r²SCAN can give a metal moments that are too large, or that the real one lacks, and can choose the wrong order."], "structure": {"cell": {"a": 8.15, "c": 3.396}, "sites": [["Zr", "3f", 0.3847, 0, 0], ["Zr", "3g", 0.7573, 0, 0.5], ["Fe", "1a", 0, 0, 0], ["In", "2d", "1/3", "2/3", 0.5]], "relaxed_in": "r²SCAN", "starting_structure": "a calculated one from the Alexandria database"}, "values": {"log_moment_slope_with_log_volume": 3.25, "hydrostatic_bulk_modulus_GPa": 97.3}, "ground_state": {"method": "r²SCAN", "program": "dft", "energy_above_hull_meV_per_atom": 53, "magnetic_order": "antiferromagnetic"}, "notes_on_the_results": {"notes": ["With 2% less and more volume (steps of 0.02 in ln V), and the shape and atoms relaxed, in the same magnetic order, the pressure changes by +2.02 and −1.88 GPa, which is a bulk modulus of 97.3 GPa. Each 1% of volume changes a by 0.31% and c by 0.38%.", "The integral of the spin density's size, which is 0.41 μB per atom, changes by −6.84% when squeezed and by +6.17% when stretched, so d ln m/d ln V is 3.25."]}, "run_times": {"this_property": ["r²SCAN relaxation in a fixed cell, 8 runs (18 atoms, 240 k-points, spin-polarised): from 49 s (2 steps) to 2.2 min (4 steps) on 16 vCPUs (AMD EPYC), summing to 12 min."]}}